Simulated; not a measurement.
{"step": "AlCl3* → AlCl2* + Cl*", "covered_by": "AlCl*, 5 in the cell, or 4.8 a nm²", "face": "Ir(111)", "about": "Part of a network of reactions for the thermal atomic layer deposition of Ir on itself. The slab was cut from the crystal at rev-vdW-DF2's lattice (a = 3.859 Å), and is 11.1 Å thick, with its lowest 67% of atoms held. In rev-vdW-DF2's tests of this slab with Cl, CO and an adatom, a finer k-mesh than the energies' moved an energy of adsorption by up to 0.02 eV (1.0%), a wider cell (where the site was the same) by 0.05 eV (2.3%), and more held layers by 0.06 eV (2.9%), where the percentages are of those energies' mean size.", "method": "Plane-wave PAW DFT in our DFT code. rev-vdW-DF2 made the structures and vibrations, from starts that learned potentials proposed, and r²SCAN+rVV10, optB88-vdW and RPBE are single points on those structures. optB88-vdW is close kin to rev-vdW-DF2, so their agreement shows little. RPBE has no dispersion, so it binds large fragments too weakly, to the slab and to each other. A star marks what is adsorbed. Energies are electronic, with no zero-point energy unless they say so. PET-MAD ran with D3 dispersion. The slab is Ir96, with its lowest 64 atoms held, in a cell of 1.03 nm² by 27.5 Å, with a dipole correction. Its k-mesh is 2×2 shifted for structures and 3×3 shifted for energies, which are extrapolated from a Gaussian smearing of 0.2 eV. Each energy had a search for lower electronic states. rev-vdW-DF2's also tested for a magnet, and the other methods have spin only where it found one. In a bond or a structure the slab's atoms are marked (s) and the layer's (l), and z is from the slab's highest atom under the layer alone. Atoms count as bonded within 1.22 times the sum of their covalent radii plus 0.1 Å, and hollows of different stacking aren't told apart. Wavenumbers are with the slab held still, so by the reduced mass the stretch of a bond to one of its atoms is too low, by up to about half where that atom is much the lighter. The layer is held still too, so the stretch of a heavy atom's bond to one of its light atoms can be several times too low. The layer's copies are spectators, and whatever the equation names is added to them. Every structure has that same count, which stay whole on the slab but are arranged anew, and its energy is taken against the layer alone, as its own search arranged it, which needn't be the lowest way. What is added can squeeze the spectators into the rest of a small cell, which can cost more than on a wide face at this coverage. Only a metal atom that is added, bare or in a complex, may bond to spectators, and not if one of its ligands is their like. Any other bond to one counts as another species, and so as another step. Whether such a layer would form, or last at a process's temperature, isn't tested here. Each reactant and product is at its lowest found, in a cell of its own with the whole layer. But AlCl3* was sought by landing the free molecule, so a lower form may lie behind a barrier. A path may pass through such a form, and the values still count from the given one.", "the_layer_alone_in_rev-vdW-DF2": {"copies_by_their_bonds": {"Al to 3 Ir": 5}, "contacts_of_bonding_length_between_copies": {"Al–Al": 4, "Al–Cl": 4}}, "search": "The learned potential PET-MAD began 36 scans and 80 guesses with the bonds half made, tried tops in 96 further arrangements of the spectators, and refined the lowest. DFT tried 1 of its lowest paths, and a lower one may exist. Moves between sites, of the spectators too, are taken to be faster than the step.", "known_errors": ["Against 15 barriers of small molecules on Ru, Rh, Ir and NiAl, derived from measurements (three are those of functionals that match molecular beams, one of them RPBE), the mean absolute error was 0.41 eV (46% of the mean size) in rev-vdW-DF2, 0.50 (55%) in r²SCAN+rVV10, 0.35 (39%) in optB88-vdW and 0.16 (18%) in RPBE. On average rev-vdW-DF2 put the 7 from the gas 0.56 eV (77%) too low, the 5 splittings on the surface 0.29 eV (31%) too low and the 3 recombinations 0.28 eV (22%) too high. In rev-vdW-DF2, 29 differences between them of over 0.2 eV (0.87 on average) were 58% off, and 86% had the right sign. So rev-vdW-DF2 missed our pass mark (0.2 eV and 25%, with differences under 50% off and 85% right in sign). RPBE met it. Trends between faces are barely tested. No measured case had a halogen, a precursor or a large ligand, or was on Mo or a silicide.", "In all 26 whole reactions that were checked against tabulated enthalpies (of metal halides, carbonyls and RuO₄), all four methods put the way from the gaseous precursor to the film too far uphill, by a mean 1.6 to 1.9 eV a molecule (47% to 57% of the mean size). Their spread doesn't show this error, and how it's shared among the steps is unknown.", "That check is of clean faces. Among spectators only two values were checked, water's binding among O on Ru and CO's barrier to burning among O on Rh (with 0.44 of a layer, against the measured 0.5), and the mean absolute error was 0.18 eV (20% of the mean size) in rev-vdW-DF2, 0.33 (37%) in r²SCAN+rVV10, 0.18 (21%) in optB88-vdW and 0.27 (30%) in RPBE. These are too few for a pass.", "A lower arrangement may exist. A fragment that is no step's reactant has seldom had such a start.", "Of 161 random states and tops on covered faces, a search twice as long from another seed found one lower by over 0.1 eV for 29 (18%), by 1.12 eV at most, and only a higher one for 25. It found one for 1 of the 2 that had none.", "In 14 random cases with no spin in the narrower cells, VASP's r²SCAN+rVV10 gave the saddles' heights over their two ends within 0.008 eV of this program's on average (1.0% of their mean size), and 0.04 eV at worst."], "outcome": "The top is a saddle that was converged on DFT's forces, with a negative curvature along its mode. DFT relaxations from its two sides gave the structures before and after it. Those could stop at 0.05 eV/Å, so either may be a shelf and no true minimum.", "top_above_the_reactants_eV": {"covered": {"rev-vdW-DF2": 0.34, "r²SCAN+rVV10": 0.37, "optB88-vdW": 0.37, "RPBE": 0.4, "range": "0.06 eV, 16% of their mean size (0.03 eV without RPBE)"}, "clean": {"rev-vdW-DF2": 0.31, "r²SCAN+rVV10": 0.32, "optB88-vdW": 0.35, "RPBE": 0.38}}, "top_above_the_free_molecule_eV": {"covered": {"rev-vdW-DF2": -1.76, "r²SCAN+rVV10": -2.02, "optB88-vdW": -1.85, "RPBE": -0.15, "range": "1.87 eV, 129% of their mean size (0.26 eV without RPBE)", "signs": "agree"}, "clean": {"rev-vdW-DF2": -1.75, "r²SCAN+rVV10": -2.15, "optB88-vdW": -1.69, "RPBE": -0.46}}, "top_above_the_products_eV": {"covered": {"rev-vdW-DF2": 0.26, "r²SCAN+rVV10": 0.32, "optB88-vdW": 0.21, "RPBE": 0.31, "range": "0.11 eV, 40% of their mean size (0.11 eV without RPBE)"}, "clean": {"rev-vdW-DF2": 0.36, "r²SCAN+rVV10": 0.4, "optB88-vdW": 0.31, "RPBE": 0.32}}, "reaction_energy_eV": {"covered": {"rev-vdW-DF2": 0.08, "r²SCAN+rVV10": 0.06, "optB88-vdW": 0.16, "RPBE": 0.09, "range": "0.10 eV, of values near zero (0.10 eV without RPBE)", "signs": "agree"}, "clean": {"rev-vdW-DF2": -0.05, "r²SCAN+rVV10": -0.09, "optB88-vdW": 0.04, "RPBE": 0.05}}, "rise_of_the_top_from_the_clean_face_eV": {"rev-vdW-DF2": -0.01, "r²SCAN+rVV10": 0.13, "optB88-vdW": -0.16, "RPBE": 0.31, "range": "0.47 eV, 308% of their mean size (0.29 eV without RPBE)", "signs": "differ"}, "entrance": "PET-MAD pressed the molecule through the layer onto the slab and lifted it off in several ways, and DFT relaxed only the highest point of the lowest one or two, with the height of its centre held and springs that keep its bonds from stretching far, which can raise it. A point whose layer then moved by over 0.8 Å is passed over, so the easiest way in may be lower. It lay 5.2 Å from the slab, and at -0.47 eV against the free molecule in rev-vdW-DF2. So no clear barrier over the gas was seen, but the potential may hide one further in.", "rates": {"about": "By transition-state theory, at kT/h over the highest in free energy of the top and the two sides, with no tunnelling, diffusion or count of equivalent paths. Where two fragments meet, a constant is per site, and is to be multiplied by both coverages. The adsorbate's atoms vibrate harmonically on a rigid slab, with imaginary modes and those under 50 cm⁻¹ raised to that, which understates the entropy of what is loosely bound. They leave out the layer's own vibrations and the entropy of its arrangements.", "°C": [200, 300, 400], "forward": {"rev-vdW-DF2_zero_point_change_to_the_top_eV": -0.02, "rev-vdW-DF2_prefactor_over_the_top_at_300_°C_per_s": "6.2e+12", "log10_rate_constant_per_s": {"rev-vdW-DF2": [9.3, 9.9, 10.4], "r²SCAN+rVV10": [9.0, 9.7, 10.1], "optB88-vdW": [9.0, 9.7, 10.1], "RPBE": [8.7, 9.4, 9.9], "range": [0.6, 0.5, 0.5], "range_without_RPBE": [0.3, 0.2, 0.3]}}, "backward": {"rev-vdW-DF2_zero_point_change_to_the_top_eV": 0.0, "rev-vdW-DF2_prefactor_over_the_top_at_300_°C_per_s": "2.3e+12", "log10_rate_constant_per_s": {"rev-vdW-DF2": [9.6, 10.1, 10.4], "r²SCAN+rVV10": [9.0, 9.6, 10.0], "optB88-vdW": [10.2, 10.6, 10.8], "RPBE": [9.1, 9.7, 10.1], "range": [1.2, 1.0, 0.8], "range_without_RPBE": [1.2, 1.0, 0.8]}}, "from_the_gas": {"about": "Of an ideal gas that is trapped at every collision, and then either leaves or takes this step, on 15 sites a nm². It assumes a free way to where the path begins, which may be a ready hole in the layer, so the real chance may be orders of magnitude lower.", "collisions_per_site_and_s_at_10_Pa": [7000.0, 6400.0, 5900.0], "log10_chance_per_collision_if_the_way_in_is_free": {"rev-vdW-DF2": [0.0, 0.0, 0.0], "r²SCAN+rVV10": [0.0, 0.0, 0.0], "optB88-vdW": [0.0, 0.0, 0.0], "RPBE": [-2.5, -2.6, -2.6], "range": [2.5, 2.6, 2.6], "range_without_RPBE": [0.0, 0.0, 0.0]}}}, "in_rev-vdW-DF2": {"apart": {"AlCl3*": "Al to 1 Ir; Cl to 1 Ir", "AlCl2*": "Al to 2 Ir", "Cl*": "Cl to 2 Ir"}, "along_the_path": {"before": {"eV_against_the_top_on_the_structures_mesh": -0.33, "parting_Al1–Cl3_Å": 2.29, "bonded": "Al to 1 Ir; Cl to 1 Ir"}, "top": {"eV_against_the_top_on_the_structures_mesh": 0.0, "parting_Al1–Cl3_Å": 2.97, "bonded": "Al to 2 Ir; Cl to 1 Ir"}, "after": {"eV_against_the_top_on_the_structures_mesh": -0.12, "parting_Al1–Cl3_Å": 3.81, "bonded": "Al to 3 Ir; Cl to 1 Ir; Al to a spectator's Al"}}, "at_the_top": {"bonds_to_the_slab_Å": {"Al1–Ir(s)": [2.41, 2.95], "Cl3–Ir(s)": [2.42]}, "own_bonds_Å": {"Al1–Cl2": 2.16, "Al1–Cl4": 2.15}, "bader_charge_e": 0.12, "bader_charges_e": {"Al1": 2.19, "Cl2": -0.79, "Cl3": -0.48, "Cl4": -0.79}, "work_function_eV": {"the_layer_alone": 5.12, "with_it": 5.54}, "wavenumbers_cm-1": "123i 39 56 64 68 90 104 105 228 242 452 484", "to_the_nearest_spectators_Å": ["Al1–Al(l) 3.54", "Cl4–Cl(l) 3.73", "Cl2–Al(l) 3.90"], "structure_Å": "Al1 0.00 0.00 2.09; Cl2 1.75 0.62 3.19; Cl3 -1.49 2.56 2.29; Cl4 -1.43 -1.08 3.28; Ir(s) 0.92 -1.78 -0.08; Ir(s) -0.44 0.52 -0.22; Ir(s) -1.79 2.88 -0.09; Al(l) 1.09 -3.36 1.80; Cl(l) -3.31 -4.29 3.55; Al(l) 5.03 -1.01 1.83"}}, "doubts": ["Some of these results are doubtful; see the notes after them."], "notes_on_the_results": {"doubts": ["In rev-vdW-DF2 1 of 5 starts of AlCl3* didn't stay as they were. The lowest of those bonded to a spectator, or changed or pushed off one, 1.04 eV above the given state."]}, "run_times": ["a search for a fragment's layers with the learned potential PET-MAD (128 atoms): 3,060 s on 16 vCPUs (AMD EPYC).", "anneals by molecular dynamics, and relaxations with a learned potential, and not DFT (106 atoms): 106 s on one shared H100.", "relaxations with a learned potential, and not DFT (106 atoms): 1 s on one shared H100.", "rev-vdW-DF2 relaxation of a slab in our DFT code, 5 runs (106 atoms): 88 to 239 s each on 16 vCPUs (AMD EPYC, Intel Xeon).", "rev-vdW-DF2 single point on a slab in our DFT code, with a search for lower electronic states, 4 runs (106 to 110 atoms): 88 to 551 s each on 16 vCPUs (AMD EPYC, Intel Xeon).", "a search for a fragment's poses with the learned potential PET-MAD (100 atoms): 926 s on 16 vCPUs (Intel Xeon).", "a search for a step's saddles with the learned potential PET-MAD, 2 runs (100 to 110 atoms): 1,512 to 4,419 s each on 16 vCPUs (Intel Xeon).", "a search for a fragment's poses among spectators with the learned potential PET-MAD (110 atoms): 1,407 s on 16 vCPUs (Intel Xeon).", "rev-vdW-DF2 search for a saddle and its ends in our DFT code, with the learned potential PET-MAD choosing the steps (110 atoms): 1,136 s on 16 vCPUs (Intel Xeon).", "r²SCAN+rVV10 single point on a slab in our DFT code, with a search for lower electronic states, 2 runs (106 to 110 atoms): 259 to 352 s each on 16 vCPUs (AMD EPYC, Intel Xeon).", "optB88-vdW single point on a slab in our DFT code, with a search for lower electronic states, 2 runs (106 to 110 atoms): 92 to 373 s each on 16 vCPUs (AMD EPYC, Intel Xeon).", "RPBE single point on a slab in our DFT code, with a search for lower electronic states, 2 runs (106 to 110 atoms): 74 to 106 s each on 16 vCPUs (AMD EPYC).", "rev-vdW-DF2 force constants of an adsorbate by finite differences in our DFT code (110 atoms): 1,695 s on 16 vCPUs (Intel Xeon)."]}